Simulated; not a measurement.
{"formula": "Ba2ThPuS6", "space_group": "P2_1/c", "property": "effective masses", "method": {"name": "r²SCAN+rVV10 without spin–orbit coupling or phonons, as the bare bands' conductivity masses, averaged over each edge's carriers at 300 K", "program": "The DFT code and BoltzTraP2 26.3.1", "known_error": "We have no test on magnets or on bands as narrow as its electrons', whose masses depend strongly on the functional, and whose real carriers often hop as small polarons."}, "notes": ["A carrier's mass is the harmonic mean over directions.", "The distance to the next band is the least at one k-point, among the states within 0.1 eV of the edge.", "A density-of-states mass is that of one band with both spins which would hold as many carriers.", "The moments are held in their order, which a real crystal may have lost at 300 K. Another order, even of nearly the same energy, can halve or double a heavy mass.", "In reality an actinide's 5f bands are much changed by spin–orbit coupling and by correlation, which are left out, so the figures for any edge that is made of them are only a rough guide.", "Coordinates of k are in the reciprocal axes of the conventional cell.", "The remaining notes are on the crystal's structure and ground state.", "A partly filled 5f shell has several states in r²SCAN, and a calculation can end in one that is up to 0.1 eV per atom above the lowest, with another gap and another ranking of the magnetic orders.", "r²SCAN puts the filled 5f levels of plutonium too high and the empty ones too low, so the real gap may be much wider than r²SCAN's.", "r²SCAN+rVV10 can choose the wrong magnetic order, or give one to a crystal that really has none."], "caution": "Some of these results are doubtful; see the notes after them.", "values": {"electron_mass_mₑ": 9.6, "electron_masses_by_direction_mₑ": {"at 14° from the normal to the ab plane": 6.1, "along b": 12, "at 14° from a": 15}, "electron_density_of_states_mass_mₑ": 5.8, "effective_density_of_conduction_states_at_300_K_per_cm3": 3.5e+20, "conduction_bottom_at": "zone-boundary point k = (0.5, 0, 0)", "distance_to_the_next_conduction_band_of_its_spin_eV": 0.0, "distance_to_the_conduction_bottom_of_the_other_spin_eV": 1.12, "hole_mass_mₑ": 3.0, "hole_masses_by_direction_mₑ": {"along b": 2.0, "at 8° from a": 3.5, "at 8° from the normal to the ab plane": 4.5}, "hole_density_of_states_mass_mₑ": 1.7, "effective_density_of_valence_states_at_300_K_per_cm3": 5.6e+19, "valence_top_at": "Γ", "distance_to_the_next_valence_band_of_its_spin_eV": 0.0, "distance_to_the_valence_top_of_the_other_spin_eV": 0.38}, "structure": {"cell": {"a": 7.207, "b": 7.599, "c": 12.652, "beta": 124.46}, "sites": [["Ba", "4e", 0.2702, 0.0658, 0.7508], ["Th", "2a", 0, 0, 0], ["Pu", "2d", 0.5, 0, 0.5], ["S", "4e", 0.1597, 0.0295, 0.2543], ["S", "4e", 0.2539, 0.6979, 0.0513], ["S", "4e", 0.3562, 0.203, 0.0476]], "relaxed_in": "r²SCAN+rVV10", "starting_structure": "a calculated one from the Alexandria database"}, "ground_state": {"method": "r²SCAN+rVV10", "program": "dft", "energy_above_hull_meV_per_atom": 34, "magnetic_order": "ferromagnetic", "kind_of_order_is_decided_in_this_method": false}, "notes_on_the_results": {"notes": ["HSE06 puts the valence top near k = (0, 0.33, 0), so the holes' masses may differ from these.", "The gap of these bands, 0.85 eV, is well under HSE06's, 1.96, so their edges may be other states than the real ones, or have other shapes.", "The remaining notes are on the crystal's structure and ground state.", "The ground state's moments on plutonium are the spins alone, without the orbital moments that spin–orbit coupling brings. The real moments on plutonium, and their order, may be quite different, or they may vanish.", "The magnetic order is undecided, since the lowest states are too close to rank with confidence. The spins lie 7.2 Å or more apart and hardly couple, so they would be paramagnetic at all but the lowest temperatures.", "The gap depends on the order: in r²SCAN+rVV10 and on the same k-points, another state, with opposed spins and no net moment, has a gap that is 0.06 eV wider."]}, "run_times": {"this_property": ["r²SCAN+rVV10 single point with band energies, 5 runs (20 atoms, 72 k-points, spin-polarised): from 2.4 min (bands at 33 k-points) to 5.6 min (bands at 320 k-points) on 16 vCPUs (Intel Xeon), summing to 21 min.", "BoltzTraP2, band interpolation and Boltzmann transport (20 atoms, 16 bands, 480 irreducible k-points): 6 s on 4 vCPUs (AMD EPYC).", "Together these used 5.7 vCPU-hours."]}}